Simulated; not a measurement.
{"formula": "CsNa2Be6(BO3)5", "space_group": "C2", "property": "Seebeck coefficient against doping and temperature", "of": {"carriers": "electrons"}, "method": {"name": "Boltzmann equation at a constant relaxation time, on r²SCAN's bands with spin–orbit coupling", "program": "The DFT code and BoltzTraP2 26.3.1", "known_error": "In our only tests with gaps over 1 eV in r²SCAN, on three oxides and TiCoSb, whose gaps reach 2.2 eV, it fell short of all 14 measured coefficients, typically by a third. Our checks add no k-points between the lines that a note describes, so a value can occasionally be off by several times what they show, above all where many bands cross near an edge, as in a supercell."}, "notes": ["Each mass is that of one parabolic band with as many electrons and the same conductivity or Seebeck coefficient.", "The values without an axis are for grains of all orientations side by side. In so low a symmetry the axes are the conductivity's principal ones, which are found anew at each doping and temperature.", "While one sign of carrier conducts, the coefficient depends on how the relaxation time changes with energy, and not on its length. The second set of values has scattering in proportion to the density of states, which in doped crystals missed measurements by more, nearly always falling short, and sometimes had the wrong sign.", "The highest power factor is sought among the dopings of 10¹⁷ to 10²¹ per cm³ that give the coefficient the carriers' own sign, and leave the Fermi level within 0.5 eV of the gap.", "Doping only moves the Fermi level in the static crystal's bands, which is crude at 10²¹ per cm³. Phonon drag and polarons are left out, and whether the crystal can be so doped or so heated isn't calculated.", "The remaining notes are on the crystal's structure and ground state.", "The gap in r²SCAN is typically 20 to 30% too narrow, by our tests."], "caution": "Some of these results are doubtful; see the notes after them.", "values": {"net_doping_per_cm3": [1e+18, 1e+19, 1e+20, 1e+21], "seebeck_coefficient_microvolt_per_K": {"300 K": [-422, -230, -78, null], "600 K": [-512, -316, -137, null], "900 K": [-564, -366, -178, null]}, "seebeck_coefficient_with_scattering_by_density_of_states_microvolt_per_K": {"300 K": [-377, -188, -51, null], "600 K": [-464, -269, -97, null], "900 K": [-514, -317, -133, null]}, "seebeck_coefficient_by_axis_microvolt_per_K": {"best conducting": {"300 K": [-424, -231, -80, null], "600 K": [-516, -320, -142, null], "900 K": [-571, -374, -188, null]}, "second": {"300 K": [-422, -229, -77, null], "600 K": [-511, -315, -138, null], "900 K": [-565, -368, -181, null]}, "third": {"300 K": [-422, -230, -77, null], "600 K": [-510, -313, -131, null], "900 K": [-552, -354, -162, null]}}, "conductivity_over_relaxation_time_1e18_per_ohm_m_s": {"300 K": [0.048, 0.48, 4.6, null], "600 K": [0.046, 0.46, 4.5, null], "900 K": [0.044, 0.44, 4.3, null]}, "conductivity_over_relaxation_time_by_axis_1e18_per_ohm_m_s": {"best conducting": {"300 K": [0.055, 0.55, 5.3, null], "600 K": [0.054, 0.54, 5.3, null], "900 K": [0.052, 0.52, 5.2, null]}, "second": {"300 K": [0.045, 0.45, 4.3, null], "600 K": [0.043, 0.43, 4.1, null], "900 K": [0.041, 0.41, 4.0, null]}, "third": {"300 K": [0.044, 0.44, 4.2, null], "600 K": [0.043, 0.42, 4.0, null], "900 K": [0.039, 0.39, 3.7, null]}}, "fermi_level_above_the_conduction_band_bottom_eV": {"300 K": [-0.06, 0.01, 0.13, null], "600 K": [-0.18, -0.06, 0.11, null], "900 K": [-0.32, -0.14, 0.08, null]}, "conductivity_mass_in_electron_masses": {"300 K": [0.59, 0.59, 0.61, null], "600 K": [0.61, 0.61, 0.63, null], "900 K": [0.64, 0.64, 0.66, null]}, "seebeck_mass_in_electron_masses": {"300 K": [0.58, 0.58, 0.58, null], "600 K": [0.58, 0.58, 0.58, null], "900 K": [0.57, 0.57, 0.57, null]}, "highest_power_factor_over_relaxation_time_1e10_W_per_m_K2_s": {"300 K": 3.1, "600 K": 8.4, "900 K": 14}, "doping_at_that_power_factor_per_cm3": {"300 K": 4e+19, "600 K": 1e+20, "900 K": 1e+20}, "seebeck_coefficient_at_that_power_factor_microvolt_per_K": {"300 K": -129, "600 K": -140, "900 K": -153}, "gap_of_these_bands_eV": 5.01}, "structure": {"cell": {"a": 13.872, "b": 4.418, "c": 10.848, "beta": 103.19}, "sites": [["Cs", "2a", 0, 0.0036, 0], ["Na", "4c", 0.1859, 0.4817, 0.5412], ["Be", "4c", 0.0125, 0.4754, 0.6346], ["Be", "4c", 0.1423, 0.975, 0.7017], ["Be", "4c", 0.2426, 0.4783, 0.0777], ["B", "2b", 0, 0.9692, 0.5], ["B", "4c", 0.1619, 0.4763, 0.8357], ["B", "4c", 0.1661, 0.4908, 0.2758], ["O", "2b", 0, 0.2784, 0.5], ["O", "4c", 0.0538, 0.8116, 0.6011], ["O", "4c", 0.0886, 0.4959, 0.3325], ["O", "4c", 0.1096, 0.3217, 0.7313], ["O", "4c", 0.1553, 0.4941, 0.1478], ["O", "4c", 0.1636, 0.7857, 0.8346], ["O", "4c", 0.2116, 0.3196, 0.9394], ["O", "4c", 0.2386, 0.9826, 0.6422]], "relaxed_in": "r²SCAN", "starting_structure": "a measured one from the Crystallography Open Database"}, "ground_state": {"method": "r²SCAN", "program": "dft", "energy_above_hull_meV_per_atom": 7, "magnetic_order": "none"}, "notes_on_the_results": {"notes": ["The bands have a gap of 5.01 eV, against a gap of 5.01 eV without spin–orbit coupling.", "Within 0.3 eV of their bottom, the conduction bands have minima at Γ (one valley).", "The sums count the calculated bands' states within 1.2 eV of the band edges, with BoltzTraP2's limit on the Fermi function's argument (fd._FD_XMAX) set to 60. For the second set, our script finds the mean squared velocity at each energy in bins of 0.005 meV, on up to eight randomly shifted k-meshes.", "BoltzTraP2 interpolated the bands from 370 k-points that symmetry leaves distinct, and misses further points near the edges by about 1 meV. The crystal's lattice planes lie up to 10.6 Å apart, so each k-point near a band edge was put on a line of 12 across the zone, at right angles to those planes. As a check, the sums were repeated with lines of half as many, and with a Fourier series that is smoother from one line to the next, each time with other random shifts. That changes the given tables of Seebeck coefficients and conductivities by 1% or less, with a coefficient's size taken as at least 86 μV/K and at most 500.", "A null Seebeck coefficient at one doping is where the Fermi level would lie over 0.5 eV beyond the gap, which wasn't calculated."]}, "run_times": {"this_property": ["r²SCAN+SOC single point with band energies, 3 runs (29 atoms, 30 k-points): from 34 s (bands at 18 k-points) to 50 s (bands at 65 k-points) on 16 vCPUs, summing to 2.1 min.", "r²SCAN+SOC single point with band energies, 2 runs (29 atoms, 30 k-points, bands at 137 k-points): 1.7 to 3.2 min each on 16 vCPUs (Intel Xeon).", "BoltzTraP2, band interpolation and Boltzmann transport, 3 runs (29 atoms, 22 bands): from 21 s (232 irreducible k-points) to 24 s (370 irreducible k-points) on 4 vCPUs (AMD EPYC), summing to 67 s.", "BoltzTraP2, band interpolation and search for valleys (29 atoms, 22 bands, 102 irreducible k-points): 3 s on 4 vCPUs (Intel Xeon).", "Together these used 1.9 vCPU-hours."]}}